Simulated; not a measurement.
{"material": "amorphous SiO₂/largely crystalline HfO₂ with an oxide layer of 75% Dy and 25% Ta", "family": "dipole layers between amorphous silica and largely crystalline hafnia", "design": {"dopant": "Dy", "codopant": "Ta", "share": 25}, "added_cations_1e14_per_cm2": {"Dy": 5.44, "Ta": 1.81}, "method": "Learned potentials made this structure. NEP89 quenched the two films, and PET-MAD relaxed them, and then, with every mass set to 25 u, melted the middle of the stack at 5000 K, held it at 3200 K for 4.5 ps, cooled it to 1400 K in 9 ps and then to 100 K, and relaxed it. r²SCAN in our DFT code at 500 eV (PAW, Γ point, dipole correction) then relaxed it for up to 12 steps, towards 0.12 eV/Å. Atoms tagged 0 stayed where the potentials put them, and those tagged 2 moved as one body. The undoped stacks' and crystalline oxides' values were calculated beforehand in our DFT code, with the same PAW files. A threshold shift is the vacuum step of a blank, which is the same stack with a layer of HfO₂, less this stack's. The learned potential is poor for open 4f shells, so it melted Y in place of Dy, and only the DFT relaxation tells the two apart. There Dy is trivalent, with its 4f electrons held in the core, so their levels are left out of the gap.", "check_against_measurements": "This method missed its check: for six elements, differences between mean shifts were 0.32 V off, where 0.25 was allowed and predicting no change gives 0.44. That supports a large change's direction, and not its size. The other quantities are unchecked. Measured with Dy alone, in other stacks: about −0.25 V from a 1 nm cap, of which an unknown share reached the interface (Van Elshocht et al., Journal of Vacuum Science and Technology B 27, 209, 2009).", "limits": "There is no silicon channel, gate metal or fixed charge, and the layer was put at the interface by hand. The potentials have no explicit long-range electrostatics. PET-MAD's energies favour large dipoles more than r²SCAN's do, so it probably exaggerates differences between layers. The slab's free faces can set its gap. The melt's height is fixed by an assumed volume for each oxide, which the added thickness mostly repeats.", "note": "This is one small glass. Its step scatters from glass to glass by 0.6 to 1.2 V, depending on the layer, so only the mean of many is a prediction. A state's shares are as our DFT code divides it among the atoms, and another division would give other shares.", "caution": "Some of these results are doubtful; see the notes after them.", "zero_of_the_shifts": "The blank only adds HfO₂ to HfO₂, which should shift nothing, yet its vacuum step lies 0.26 ± 0.05 V from that of the stack with no layer, for an unknown cause. So the zero of these shifts is unsure by about that much, and those from the blank were mostly more negative than the measured ones.", "threshold_shift_of_all_cells_V": {"mean": -0.302, "standard_error": 0.072, "cells": 127, "mean_from_the_stack_with_no_layer": -0.039}, "r2SCAN": {"vacuum_step_hafnia_less_silica_eV": -0.491, "slab_gap_eV": 4.573, "highest_filled_state_shares": {"O": 0.95, "Si": 0.0, "Hf": 0.05, "Ta": 0.0, "Dy": 0.0}, "lowest_empty_state_shares": {"O": 0.4, "Si": 0.0, "Hf": 0.6, "Ta": 0.0, "Dy": 0.0}, "threshold_shift_V": -0.282, "largest_force_left_eV_per_angstrom": 0.159, "dopants": {"Dy": {"effective_coordination_number": 5.24, "oxygen_bond_angstrom": 2.241, "share_of_its_oxygens_on_Si": 0.3, "share_of_its_oxygens_on_Hf": 0.56}, "Ta": {"effective_coordination_number": 4.6, "oxygen_bond_angstrom": 1.903, "share_of_its_oxygens_on_Si": 0.0, "share_of_its_oxygens_on_Hf": 0.6}}, "Si_O_Si_bridges": 44, "oxygens_on_one_Si": 8, "O_O_bonds": 0}, "structure_from_the_learned_potentials": {"cell_angstrom": [10.5, 10.5, 29.0], "elements": "O O O O O O Si O O O O Si O Si O O O O O O Si Si O O O Si O O Si Si O O Si O O O Si Si O O O Si O Si O Si O O O O O Si Si Si O O Si Si O Si O Si O Si O O O Si O O O Si O O O Hf O O O Hf Hf Hf O O O Hf Hf O O O O O O O O O O O Hf O O Hf O Hf O Hf O O Hf Hf O O Hf O O Hf Hf Hf O O O O O Hf Hf Hf O O O O O O Hf O O O Hf Hf O O Hf Hf O O O O O O O O Ta O O O O Dy Dy O Dy O O Dy O Dy Ta Dy", "tags": "1000110101101101010001000110101111010011010010111001100011011011001000101211222212112122121222211111122121122121211221122221211112122112111222121111111111111111111111", "positions_angstrom": [[0.238, 3.332, 12.271], [0.661, 9.747, 8.08], [6.392, 0.08, 5.816], [7.056, 6.276, 7.705], [8.967, 1.069, 11.846], [6.494, 4.735, 9.675], [3.548, 4.322, 8.327], [2.684, 3.994, 12.016], [1.014, 5.761, 5.457], [1.898, 9.617, 10.807], [4.683, 9.372, 11.69], [2.032, 4.522, 5.756], [3.94, 0.069, 16.055], [7.086, 9.781, 9.739], [0.21, 8.219, 5.962], [8.698, 2.216, 9.405], [8.786, 9.761, 6.805], [3.839, 5.302, 9.575], [6.623, 9.384, 8.23], [3.448, 2.837, 8.974], [7.683, 5.137, 8.636], [5.24, 0.424, 11.799], [4.848, 4.446, 7.358], [6.923, 8.059, 5.88], [3.56, 4.6, 5.104], [10.395, 6.076, 9.449], [5.324, 6.612, 11.246], [0.083, 6.417, 7.869], [1.501, 10.345, 9.397], [8.781, 2.547, 7.83], [6.898, 8.471, 10.665], [5.189, 4.087, 11.692], [1.658, 9.841, 12.418], [7.28, 0.166, 15.923], [0.452, 0.403, 5.702], [9.89, 1.789, 14.433], [10.4, 6.648, 6.259], [6.131, 1.59, 6.383], [0.787, 4.831, 10.106], [7.029, 7.858, 16.113], [1.228, 3.154, 5.307], [1.167, 4.523, 11.677], [7.602, 1.926, 6.942], [0.953, 1.858, 6.268], [0.283, 7.34, 10.38], [5.069, 4.354, 5.751], [8.812, 5.722, 9.675], [6.223, 0.489, 10.47], [4.13, 1.637, 11.751], [2.431, 1.623, 6.878], [10.278, 2.245, 7.322], [0.592, 2.198, 13.414], [9.354, 1.005, 10.301], [3.51, 1.493, 8.07], [5.62, 2.829, 5.431], [5.017, 1.381, 7.536], [5.74, 8.146, 11.771], [4.043, 3.139, 12.407], [8.871, 6.285, 5.772], [5.162, 5.19, 10.496], [0.452, 0.994, 9.909], [7.275, 6.494, 6.114], [6.359, 7.842, 13.202], [0.086, 7.299, 12.02], [2.263, 4.556, 7.368], [8.531, 4.134, 7.698], [8.652, 10.16, 9.681], [10.399, 9.663, 6.635], [6.222, 5.468, 5.359], [3.064, 0.186, 8.879], [0.55, 8.677, 12.731], [7.186, 9.444, 6.694], [3.974, 9.211, 19.872], [3.992, 10.112, 23.883], [3.969, 1.444, 20.049], [0.545, 10.019, 17.735], [9.228, 2.466, 21.882], [7.488, 7.672, 23.838], [7.494, 10.115, 23.886], [5.739, 3.713, 23.466], [5.905, 2.35, 19.614], [7.491, 1.055, 22.361], [2.048, 1.244, 18.023], [7.448, 1.125, 20.216], [3.99, 2.42, 23.833], [3.951, 0.078, 18.216], [3.994, 6.3, 22.36], [9.241, 10.436, 22.072], [6.257, 5.326, 14.428], [3.989, 4.863, 23.891], [1.289, 4.546, 16.656], [2.234, 2.459, 21.88], [0.494, 4.859, 23.896], [9.236, 7.713, 21.88], [5.743, 10.437, 22.068], [7.814, 3.391, 19.244], [9.284, 5.943, 18.379], [5.599, 6.706, 18.138], [2.043, 2.332, 19.75], [7.321, 6.53, 20.23], [2.576, 4.154, 19.24], [5.744, 8.965, 23.458], [5.737, 2.463, 21.878], [3.975, 5.373, 18.508], [7.489, 4.864, 23.895], [9.24, 1.989, 19.624], [7.173, 2.543, 14.651], [0.484, 2.417, 23.836], [9.238, 3.714, 23.47], [7.373, 5.229, 18.683], [5.743, 5.184, 22.076], [4.226, 4.934, 16.54], [7.491, 6.303, 22.366], [4.011, 6.613, 20.214], [0.677, 6.456, 20.219], [2.245, 8.962, 23.458], [0.495, 6.297, 22.363], [5.687, 8.057, 19.699], [5.486, 4.264, 19.286], [2.25, 7.709, 21.874], [7.484, 2.421, 23.838], [3.998, 7.67, 23.831], [9.243, 5.187, 22.083], [2.308, 7.939, 19.7], [3.991, 1.051, 22.358], [2.777, 9.11, 15.45], [0.962, 9.872, 15.807], [9.302, 8.926, 17.493], [0.484, 1.159, 20.326], [0.5, 7.668, 23.83], [1.02, 5.959, 12.494], [2.243, 5.181, 22.073], [9.242, 8.966, 23.463], [0.625, 9.037, 19.527], [0.207, 3.376, 19.12], [0.492, 10.108, 23.889], [0.698, 5.227, 18.498], [5.543, 6.49, 15.849], [5.331, 1.672, 17.8], [2.239, 10.433, 22.07], [0.49, 1.049, 22.363], [2.24, 3.713, 23.466], [8.849, 4.903, 13.976], [5.744, 7.712, 21.874], [3.695, 7.254, 15.326], [9.739, 1.091, 17.894], [2.282, 6.565, 18.197], [4.209, 3.135, 14.018], [2.796, 9.546, 13.521], [6.944, 5.113, 16.752], [7.866, 4.155, 15.301], [5.553, 9.375, 17.891], [5.981, 0.605, 13.235], [1.185, 0.871, 12.7], [9.071, 7.127, 12.373], [8.144, 0.674, 13.773], [0.358, 2.517, 16.409], [1.581, 2.911, 14.513], [9.293, 7.808, 19.646], [9.093, 3.633, 16.581], [2.521, 9.12, 17.748], [2.684, 4.77, 15.026], [7.46, 8.939, 19.237], [7.425, 5.959, 12.673], [7.413, 9.29, 17.178], [5.333, 1.571, 15.348]]}, "structure_after_r2SCAN": {"cell_angstrom": [10.5, 10.5, 29.0], "elements": "O O O O O O Si O O O O Si O Si O O O O O O Si Si O O O Si O O Si Si O O Si O O O Si Si O O O Si O Si O Si O O O O O Si Si Si O O Si Si O Si O Si O Si O O O Si O O O Si O O O Hf O O O Hf Hf Hf O O O Hf Hf O O O O O O O O O O O Hf O O Hf O Hf O Hf O O Hf Hf O O Hf O O Hf Hf Hf O O O O O Hf Hf Hf O O O O O O Hf O O O Hf Hf O O Hf Hf O O O O O O O O Ta O O O O Dy Dy O Dy O O Dy O Dy Ta Dy", "tags": "1000110101101101010001000110101111010011010010111001100011011011001000101211222212112122121222211111122121122121211221122221211112122112111222121111111111111111111111", "positions_angstrom": [[0.182, 2.949, 11.964], [0.661, 9.747, 8.08], [6.392, 0.08, 5.816], [7.056, 6.276, 7.705], [8.921, 0.908, 11.748], [6.512, 4.676, 9.643], [3.548, 4.322, 8.327], [2.614, 3.731, 11.779], [1.014, 5.761, 5.457], [1.869, 9.423, 10.664], [4.665, 9.194, 11.356], [2.032, 4.522, 5.756], [3.92, -0.223, 15.742], [7.174, 9.695, 9.712], [0.21, 8.219, 5.962], [8.707, 2.17, 9.386], [8.786, 9.761, 6.805], [3.839, 5.32, 9.55], [6.623, 9.384, 8.23], [3.448, 2.837, 8.974], [7.683, 5.137, 8.636], [5.179, 0.247, 11.623], [4.848, 4.446, 7.358], [6.923, 8.059, 5.88], [3.56, 4.6, 5.104], [10.407, 5.994, 9.432], [5.388, 6.5, 11.204], [0.083, 6.417, 7.869], [1.513, 10.317, 9.363], [8.781, 2.547, 7.83], [7.015, 8.342, 10.608], [5.101, 3.89, 11.508], [1.855, 9.631, 12.284], [7.144, -0.061, 15.66], [0.452, 0.403, 5.702], [9.768, 1.508, 14.22], [10.4, 6.648, 6.259], [6.131, 1.59, 6.383], [0.706, 4.649, 9.968], [7.015, 7.562, 15.775], [1.228, 3.154, 5.307], [1.082, 4.193, 11.502], [7.602, 1.926, 6.942], [0.953, 1.858, 6.268], [0.371, 7.139, 10.466], [5.069, 4.354, 5.751], [8.792, 5.748, 9.705], [6.293, 0.379, 10.415], [4.063, 1.431, 11.478], [2.431, 1.623, 6.878], [10.278, 2.245, 7.322], [0.456, 1.85, 13.169], [9.382, 0.938, 10.238], [3.51, 1.493, 8.07], [5.62, 2.829, 5.431], [5.017, 1.381, 7.536], [5.758, 8.05, 11.65], [3.98, 2.908, 12.166], [8.871, 6.285, 5.772], [5.164, 5.095, 10.46], [0.49, 0.976, 9.883], [7.275, 6.494, 6.114], [6.408, 7.857, 13.078], [0.323, 7.055, 12.113], [2.263, 4.556, 7.368], [8.531, 4.134, 7.698], [8.732, 10.078, 9.581], [10.399, 9.663, 6.635], [6.222, 5.468, 5.359], [3.064, 0.186, 8.879], [1.284, 8.163, 12.792], [7.186, 9.444, 6.694], [3.887, 8.877, 19.471], [3.909, 9.776, 23.408], [3.883, 1.136, 19.612], [0.484, 9.724, 17.289], [9.145, 2.13, 21.406], [7.405, 7.336, 23.362], [7.411, 9.779, 23.41], [5.656, 3.377, 22.99], [5.837, 2.085, 19.188], [7.408, 0.719, 21.885], [1.971, 0.926, 17.586], [7.372, 0.821, 19.743], [3.906, 2.083, 23.357], [3.883, -0.238, 17.837], [3.911, 5.963, 21.884], [9.158, 10.099, 21.596], [6.384, 5.244, 13.89], [3.906, 4.526, 23.416], [1.242, 4.313, 16.213], [2.151, 2.123, 21.405], [0.411, 4.523, 23.42], [9.153, 7.377, 21.404], [5.66, 10.1, 21.593], [7.738, 3.092, 18.753], [9.206, 5.655, 17.909], [5.523, 6.39, 17.65], [1.966, 2.033, 19.287], [7.238, 6.179, 19.74], [2.496, 3.847, 18.762], [5.661, 8.628, 22.982], [5.654, 2.127, 21.402], [3.893, 5.068, 18.008], [7.406, 4.528, 23.42], [9.152, 1.687, 19.16], [7.105, 2.29, 14.294], [0.401, 2.081, 23.36], [9.155, 3.378, 22.994], [7.299, 4.92, 18.144], [5.66, 4.848, 21.6], [4.154, 4.701, 16.032], [7.408, 5.966, 21.89], [3.938, 6.275, 19.737], [0.596, 6.13, 19.758], [2.162, 8.625, 22.983], [0.412, 5.96, 21.888], [5.605, 7.706, 19.251], [5.411, 3.97, 18.79], [2.167, 7.372, 21.398], [7.401, 2.085, 23.363], [3.915, 7.334, 23.356], [9.159, 4.851, 21.608], [2.234, 7.625, 19.248], [3.908, 0.714, 21.882], [2.76, 8.845, 15.067], [0.916, 9.528, 15.373], [9.242, 8.638, 17.095], [0.399, 0.868, 19.852], [0.416, 7.331, 23.354], [0.986, 5.544, 12.471], [2.16, 4.845, 21.598], [9.159, 8.63, 22.988], [0.562, 8.724, 19.075], [0.131, 3.049, 18.558], [0.409, 9.772, 23.413], [0.618, 4.943, 18.038], [5.511, 6.245, 15.372], [5.243, 1.384, 17.41], [2.156, 10.097, 21.594], [0.407, 0.713, 21.887], [2.157, 3.377, 22.99], [8.82, 4.576, 13.309], [5.661, 7.376, 21.398], [3.656, 7.002, 14.824], [9.64, 0.79, 17.436], [2.206, 6.274, 17.733], [4.13, 2.906, 13.765], [3.101, 9.74, 13.286], [6.804, 4.758, 16.219], [7.826, 3.938, 14.724], [5.479, 9.046, 17.528], [5.859, 0.379, 13.07], [0.993, 0.465, 12.539], [9.355, 7.296, 12.629], [8.03, 0.344, 13.6], [0.265, 2.304, 16.089], [1.494, 2.593, 14.186], [9.226, 7.485, 19.184], [9.065, 3.557, 16.045], [2.468, 8.806, 17.315], [2.575, 4.534, 14.564], [7.391, 8.622, 18.855], [7.69, 6.093, 12.311], [7.347, 9.005, 16.836], [5.232, 1.374, 15.095]]}, "notes_on_the_results": {"known_limit": "Where our DFT code holds a lanthanide's 4f shell in the core, it uses pslibrary's PAW files with an added f projector. That projector was set by agreement with VASP, so a repeat in VASP isn't wholly independent. "}, "run_times": ["melt and quench of 2 cells with the learned potential PET-MAD, 64 runs (166 atoms): 2,088 to 6,981 s each on 4 vCPUs (AMD EPYC, Intel Xeon).", "r²SCAN relaxation in our DFT code, 127 runs (166 atoms): 126 to 1,321 s each on 16 vCPUs (AMD EPYC, Intel Xeon).", "HSE06 single point in our DFT code, 4 runs (166 atoms): 553 to 970 s each on 16 vCPUs (AMD EPYC, Intel Xeon)."]}